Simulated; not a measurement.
{"film": "amorphous In–Ga oxide (In:Ga = 3:1)", "defect": "an oxygen vacancy", "series": "Oxygen vacancies in amorphous In–Ga oxide (In:Ga = 3:1), from site to site", "method": "Plane-wave PAW DFT in our DFT code, at the one k-point (¼, ¼, ¼) and at the film's own fixed lattice. r²SCAN found the structures, with the middle of a smooth cutoff at 330 eV in the searches and then at 540 eV. HSE06, DD-PBE0 and HISS are single points at those structures, at 510 eV. DD-PBE0 has 1/ε∞ = 0.255 of exact exchange, by the film's calculated ε∞, and HISS is a double range-separated hybrid. An even number of electrons was relaxed without spin, and then tested for a lower magnetic state in r²SCAN, but in the hybrids only at saddles with a narrow gap. \"HSE06, relaxed\" is no single point, but has each structure converged again in HSE06. At each charge DFT relaxed starting structures about the site, and for a full shell that stayed there a learned potential proposed more. The lowest form at the site was taken, which needn't be the lowest in the cell. Where hops were searched, it then settled, step by step, into any lower minimum that it reaches with its electrons kept, either over less than 0.2 eV or, if that minimum is no hop away, by a way no higher than its lowest hop. Values are for the settled form unless they say otherwise. A vacancy lies at that O site of the perfect film which is left over when all O are matched to those by the least movement, so it can move while trapped electrons stay on some of the same metals. An ionised one often settles at another site, and its main level then includes that move. Annealing, which wasn't done, would let an ionised one find lower sites and the glass close up further about it, and so raise its levels. A formation energy has the Fermi level at the conduction edge, counts O from ½O₂ and H from ½H₂ at rest, and has Kumagai and Oba's correction for a charge's images. A level (q/q′) is the Fermi level at which those charges tie. Levels are counted from the same method's conduction edge in the perfect cell, with its atoms at rest, so a negative one is in the gap and a positive one in the band. That edge is at Γ, from a 2×2×2 mesh. Electrons that spread over more than a quarter of the atoms are the band's, and give no value. Atoms' shares and charges, lengths and harmonic wavenumbers are r²SCAN's. A free energy adds the ideal gas and three modes for each atom that comes or goes, and no other change in the film's vibrations or edges. To see whether the glass itself had relaxed, each full shell's form was undone, with any missing O put back in the best of up to 25 holes. A form one hop away wasn't, and may include such a gain. It's the end of one of the lowest few hops, and others may end lower. In, Ga and Zn count as bonded to O within 2.65, 2.35 and 2.5 Å, and to H within 2.45, 2.2 and 2.25. A bond to O is broken or made if it passes that by 0.15 Å on both sides. Coordinates are in Å from the O, the vacant site, the H or the middle of two H.", "film's_making": "The film is modelled by 8 cubic, periodic and stoichiometric cells of 180 atoms, with no surface and no hydrogen of their own. A learned potential cooled each from a melt, at 10 K/ps from 1,900 to 700 K, at no pressure. r²SCAN relaxed the cells to zero pressure, though a cube keeps a shear stress of about 1 GPa, and aged them: it put a vacancy (neutral, and +2) or a proton at each O, or a hydride beside each metal atom, relaxed, undid that and relaxed again, and kept any form that was over 0.04 eV lower with no O–O or metal–metal bond. A wider search can still find lower ones. A sputtered or ALD film isn't made so, and its structure may differ.", "known_errors": "At 34 sites r²SCAN's search was repeated with twice the effort and another seed. Of their 60 forms, 49 kept their energy within 0.05 eV. Seven came out lower, by up to 0.4 eV (about 30% of r²SCAN's gap), and four higher, by up to 0.75. Forms in five compositions were relaxed again in cells eight times as large, in r²SCAN at the lower cutoff and with no new search. Some bare vacancies then gave their electrons to the band, and fell by 0.4 to 1.5 eV (30% of r²SCAN's gap or more), so the small cell can hold forms that a film wouldn't. They were all three neutral ones whose filled level lay within 0.3 eV of the conduction edge, three of 13 from there to 0.7, and seven of nine at +1 within 0.6, but none of 13 deeper forms. With electrons kept at the defect, 39 levels moved by 0.05 eV (root mean square; 4% of that gap), and 81 formation energies by 0.06, but 20 others, in which more than five atoms move over 0.5 Å, by 0.18 (15%). At the same structures, 16 r²SCAN levels differed in VASP by 0.04 eV, and 40 formation energies by 0.07 (root mean squares; 3 and 5% of the gap). From each method's conduction edge, 29 levels lay on average 0.57 eV higher in r²SCAN than in the RPA with G₀W₀'s edge, and 0.40 higher in HSE06 (19 and 14% of G₀W₀'s gap). DD-PBE0's and HISS's differed from the RPA's by 2 and 5% of it (root mean squares), though their gaps are 17% wider. Where the ionised vacancy barely stays at its site, how far it settles depends on the search. ", "lab_check": "We found no measured thermodynamic level or formation energy of this defect in an amorphous film, so those and their trends with composition are unchecked. In crystalline ZnO, each method makes the vacancy deep, with no stable +1 charge, as is observed. Its filled level's depth there was 32% (1.0 eV) less than its absorption peak's energy in HSE06, which misses our bar of 0.8 eV, and 9 to 11% less in DD-PBE0 and HISS. With no bar set, 53 neutral vacancies' filled levels in amorphous InGaZnO₄ were compared with the mean optical depths of states in two sorts of transistor, which were put down to vacancies only by comparison with DFT. On average HSE06's were 17 and 31% too shallow, DD-PBE0's 36 and 13% too deep, and HISS's within 15%. HSE06's gap of amorphous InGaZnO₄ is 21% under measured ones, and DD-PBE0's and HISS's are 8 to 9% over.", "cell": {"atoms": "In54 Ga18 O108", "side_Å": 13.26, "film's_density_g/cm³": 6.51}, "site": "cell 4, site 145 (In4), an O that was chosen at random, apart from its cell's others", "that_O_in_the_perfect_film": {"its_metals_(and_how_many_O_each_has)": "In at 2.11 Å (6 O), In at 2.24 Å (6 O), In at 2.26 Å (6 O), In at 2.32 Å (5 O)", "Bader_charge_e": -1.28, "electron's_potential_energy_over_the_mean_at_O_eV": 0.41, "atoms_within_3.5_Å_xyz": "O 0.00 0.00 0.00; In -0.33 1.67 1.26; In 0.15 0.96 -2.02; In -1.83 -1.03 0.84; In 2.25 -0.14 0.56; O 1.99 1.47 -0.85; O -1.15 2.38 -0.97; O -1.27 -2.45 -0.55; O -1.33 0.30 2.49; O 1.53 0.65 2.36; O -0.16 -2.31 1.86; In 0.61 -3.10 0.07; O -0.94 -0.63 -2.96; O 2.41 -2.08 -0.24; O -3.31 0.17 0.03; In 0.38 -0.88 3.33"}, "cell's_gap_eV": {"r²SCAN": 1.29, "HSE06": 2.25, "DD-PBE0": 2.99, "HISS": 3.19, "HSE06, relaxed": 2.3}, "calculated_static_permittivity_in_the_correction": 15.0, "charges": [{"charge": "+2", "starting_structures": "26", "film's_change": {"furthest_move": "In by 1.14 Å", "move_over_0.5_Å": "1 In and 3 O", "bonds_broken": "4 In–O and 2 Ga–O", "bonds_made": "5 In–O and 1 Ga–O"}, "atoms_within_3.5_Å_xyz": "O 1.81 1.22 -0.88; In -1.97 -1.06 0.87; O -1.08 -2.05 -0.73; In 2.45 -0.22 0.53; In 0.11 1.16 -2.35; O 1.51 0.48 2.16; O -1.31 0.27 2.37; O -1.21 2.25 -1.23; O -0.24 -2.27 1.79; In -0.07 1.93 2.35; O 2.37 -2.14 -0.24; In 0.56 -3.15 0.08; O -1.07 -0.45 -3.14; O -3.37 0.10 -0.04; In 0.47 -0.96 3.31", "formation_energy_eV": {"r²SCAN": 1.52, "HSE06": 1.42, "DD-PBE0": 2.08, "HISS": 2.29, "HSE06, relaxed": 1.5}, "of_which_the_images'_correction_in_r²SCAN_eV": 0.26, "to_add_for_a_free_energy_eV": {"for its O, against 0.2 bar of O₂": {"100 °C": -0.39}}}, {"charge": "+1", "starting_structures": "1, of which 1 gave electrons to the conduction band", "no_form": "r²SCAN found none here, and the hybrids weren't tried."}, {"charge": "0", "starting_structures": "60, of which 52 gave electrons to the conduction band and 8 went to another place or bonding", "no_form": "r²SCAN found none here, and the hybrids weren't tried."}], "level_(+2/0)_from_the_conduction_edge_eV": "None was found: in r²SCAN no starting structure held further electrons at the defect while that stayed at its site, so there it's a shallow donor.", "notes": ["At charge +2, it settled further once its search was pooled with another in this cell.", "At charge +2, the film doesn't go back once the defect is undone, but in r²SCAN stays 0.19 eV over where it began."], "note_on_the_runs": "A run of rough relaxations has up to four, with the time of all and the steps of the longest.", "run_times": ["rough r²SCAN relaxations of a search, in our DFT code, 22 runs (179 to 180 atoms): 102 to 720 s each on 8 vCPUs (AMD EPYC).", "relaxations with a learned potential, and not DFT (179 atoms): 10 s on one shared H100.", "rough r²SCAN relaxations of a search, in our DFT code, 16 runs (179 to 180 atoms): 137 to 2,032 s each on 4 vCPUs (AMD EPYC, AMD EPYC 9755, Intel Xeon).", "r²SCAN relaxation and single point, in our DFT code, 2 runs (179 to 180 atoms): 284 to 299 s each on 8 vCPUs (AMD EPYC 9755).", "single points in HSE06, DD-PBE0, HISS, with the search for lower states, in our DFT code (179 atoms): 45 s on one H100.", "HSE06 relaxation and single point, in our DFT code (179 atoms): 25 s on one H100.", "the molecule O₂ in each method, in our DFT code (2 atoms): 43 s on one H200.", "r²SCAN force constants by finite differences, in our DFT code (180 atoms): 303 s on 8 vCPUs (AMD EPYC).", "rough r²SCAN relaxations of a search, in our DFT code (180 atoms): 8 s on one H200.", "r²SCAN relaxation and single point, in our DFT code (180 atoms): 12 s on one H200.", "single points in HSE06, DD-PBE0, HISS, with the search for lower states, in our DFT code (180 atoms): 41 s on one H200.", "HSE06 relaxation and single point, in our DFT code (180 atoms): 24 s on one H200.", "single points in r²SCAN, HSE06, DD-PBE0, HISS, with the search for lower states, in our DFT code (180 atoms): 150 s on one H200.", "single points in HSE06, with the search for lower states, in our DFT code (180 atoms): 41 s on one H200."]}